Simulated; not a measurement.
{"fragment": "CHCHCHC", "formula": "C4H3", "covered_by": "O*, 6 in the cell, or 6.0 a nm²", "face": "Rh(111)", "about": "Part of a network of reactions for the thermal atomic layer deposition of Rh on itself. The slab was cut from the crystal at rev-vdW-DF2's lattice (a = 3.811 Å), and is 6.6 Å thick, with its lowest 50% of atoms held. In rev-vdW-DF2's tests of this slab with Cl, CO and an adatom, a finer k-mesh than the energies' moved an energy of adsorption by up to 0.01 eV (0.6%), a wider cell (where the site was the same) by 0.04 eV (2.1%), and more held layers by 0.06 eV (3.0%), where the percentages are of those energies' mean size. The clean slab has no moment in rev-vdW-DF2, but r²SCAN+rVV10 has a magnetic state that is 3 meV an atom lower, which isn't used.", "method": "Plane-wave PAW DFT in our DFT code. rev-vdW-DF2 made the structures and vibrations, from starts that learned potentials proposed, and r²SCAN+rVV10, optB88-vdW and RPBE are single points on those structures. optB88-vdW is close kin to rev-vdW-DF2, so their agreement shows little. RPBE has no dispersion, so it binds large fragments too weakly, to the slab and to each other. A star marks what is adsorbed. Energies are electronic, with no zero-point energy unless they say so. PET-MAD ran with D3 dispersion. The slab is Rh64, with its lowest 32 atoms held, in a cell of 1.01 nm² by 25 Å, with a dipole correction. Its k-mesh is 2×2 shifted for structures and 3×3 shifted for energies, which are extrapolated from a Gaussian smearing of 0.2 eV. Each energy had a search for lower electronic states. rev-vdW-DF2's also tested for a magnet, and the other methods have spin only where it found one. In a bond or a structure the slab's atoms are marked (s) and the layer's (l), and z is from the slab's highest atom under the layer alone. Atoms count as bonded within 1.22 times the sum of their covalent radii plus 0.1 Å, and hollows of different stacking aren't told apart. Wavenumbers are with the slab held still, so by the reduced mass the stretch of a bond to one of its atoms is too low, by up to about half where that atom is much the lighter. The layer is held still too, so the stretch of a heavy atom's bond to one of its light atoms can be several times too low. The layer's copies are spectators, and whatever the equation names is added to them. Every structure has that same count, which stay whole on the slab but are arranged anew, and its energy is taken against the layer alone, as its own search arranged it, which needn't be the lowest way. What is added can squeeze the spectators into the rest of a small cell, which can cost more than on a wide face at this coverage. Only a metal atom that is added, bare or in a complex, may bond to spectators, and not if one of its ligands is their like. Any other bond to one counts as another species, and so as another step. Whether such a layer would form, or last at a process's temperature, isn't tested here.", "the_layer_alone_in_rev-vdW-DF2": {"copies_by_their_bonds": {"O to 3 Rh": 6}}, "known_errors": ["Against 9 binding energies of H, O and small molecules on Ru, Rh and Ir, derived from measurements, the mean absolute error was 0.33 eV (29% of the mean size) in rev-vdW-DF2, 0.49 (43%) in r²SCAN+rVV10, 0.33 (29%) in optB88-vdW and 0.29 (25%) in RPBE. In rev-vdW-DF2, all of them were too strong. RPBE's error is mostly that of NH₃ and two alkanes, which it binds too weakly or not at all. In rev-vdW-DF2, 7 differences between them of over 0.2 eV (0.61 on average) were 25% off, and 100% had the right sign. So rev-vdW-DF2 missed our pass mark (0.2 eV and 25%, with differences under 50% off and 85% right in sign). Trends between faces are barely tested. No measured case had a halogen, a precursor or a large ligand, or was on Mo or a compound.", "That check is of clean faces. Among spectators only two values were checked, water's binding among O on Ru and CO's barrier to burning among O on Rh (with 0.44 of a layer, against the measured 0.5), and the mean absolute error was 0.18 eV (20% of the mean size) in rev-vdW-DF2, 0.33 (37%) in r²SCAN+rVV10, 0.18 (21%) in optB88-vdW and 0.27 (30%) in RPBE. These are too few for a pass.", "A lower arrangement may exist. A fragment that is no step's reactant has seldom had such a start.", "Of 161 random states and tops on covered faces, a search twice as long from another seed found one lower by over 0.1 eV for 29 (18%), by 1.12 eV at most, and only a higher one for 25. It found one for 1 of the 2 that had none.", "In 14 random cases with no spin in the narrower cells, VASP's r²SCAN+rVV10 gave the saddles' heights over their two ends within 0.008 eV of this program's on average (1.0% of their mean size), and 0.04 eV at worst."], "search": "The learned potential PET-MAD relaxed 56 starts, and then 64 changes to the lowest. Some were set aside, as it broke up (4 starts); it bonded to a spectator (1 start). Another learned potential relaxed the lowest again. DFT relaxed 5 of the proposed structures.", "reaction": "4 CH4(g) → CHCHCHC* + 6.5 H2(g)", "its_energy_eV": {"covered": {"rev-vdW-DF2": 4.67, "r²SCAN+rVV10": 5.11, "optB88-vdW": 4.64, "RPBE": 6.08, "range": "1.44 eV, 28% of their mean size (0.47 eV without RPBE)", "signs": "agree"}, "clean": {"rev-vdW-DF2": 3.7, "r²SCAN+rVV10": 4.01, "optB88-vdW": 3.88, "RPBE": 5.26}}, "rise_from_the_clean_face_eV": {"rev-vdW-DF2": 0.97, "r²SCAN+rVV10": 1.1, "optB88-vdW": 0.76, "RPBE": 0.82, "range": "0.34 eV, 37% of their mean size (0.34 eV without RPBE)", "signs": "agree"}, "in_rev-vdW-DF2": {"bonded": "C to 3 Rh; C to 1 Rh", "bonded_on_the_clean_face": "C to 3 Rh (×2); C to 1 Rh (×2)", "bonds_to_the_slab_Å": {"C1–Rh(s)": [1.97, 2.0, 2.0], "C6–Rh(s)": [1.91]}, "own_bonds_Å": {"C1–C2": 1.41, "C2–H3": 1.1, "C2–C4": 1.39, "C4–H5": 1.1, "C4–C6": 1.41, "C6–H7": 1.1}, "bader_charge_e": -0.14, "bader_charges_e": {"C1": -0.29, "C2": 0.03, "H3": 0.08, "C4": 0.02, "H5": 0.05, "C6": -0.11, "H7": 0.08}, "work_function_eV": {"the_layer_alone": 6.18, "with_it": 5.32}, "wavenumbers_cm-1": "107 164 191 384 388 423 493 562 662 744 822 917 1019 1137 1152 1205 1392 1414 2983 3037 3054", "to_the_nearest_spectators_Å": ["H7–O(l) 2.51", "C1–O(l) 2.88", "C1–O(l) 3.09"], "structure_Å": "C1 0.00 0.00 1.15; C2 0.06 -0.41 2.50; H3 0.12 0.36 3.28; C4 0.05 -1.75 2.87; H5 0.07 -1.97 3.94; C6 0.03 -2.87 2.01; H7 0.03 -3.86 2.49; Rh(s) -1.34 -0.68 -0.12; Rh(s) 1.40 -0.67 -0.11; Rh(s) 0.02 1.66 0.04; Rh(s) 0.03 -2.96 0.10; O(l) 0.03 -5.97 1.14; O(l) 1.48 2.47 1.19; O(l) -2.69 -1.52 1.16"}, "run_times": ["a search for a fragment's layers with the learned potential PET-MAD (84 atoms): 712 s on 16 vCPUs (AMD EPYC).", "anneals by molecular dynamics, and relaxations with a learned potential, and not DFT (70 atoms): 103 s on one shared H100.", "relaxations with a learned potential, and not DFT, 2 runs (70 to 77 atoms): 1 s each on one shared H100.", "rev-vdW-DF2 relaxation of a slab in our DFT code, 10 runs (70 to 77 atoms): 34 to 294 s each on 16 vCPUs (AMD EPYC, Intel Xeon).", "rev-vdW-DF2 single point on a slab in our DFT code, with a search for lower electronic states, 5 runs (70 to 77 atoms): 23 to 563 s each on 16 vCPUs (AMD EPYC).", "a search for a fragment's poses with the learned potential PET-MAD (71 atoms): 316 s on 16 vCPUs (AMD EPYC).", "a search for a fragment's poses among spectators with the learned potential PET-MAD (77 atoms): 253 s on 16 vCPUs (Intel Xeon).", "r²SCAN+rVV10 single point on a slab in our DFT code, with a search for lower electronic states, 2 runs (70 to 77 atoms): 111 to 147 s each on 16 vCPUs (AMD EPYC).", "optB88-vdW single point on a slab in our DFT code, with a search for lower electronic states, 2 runs (70 to 77 atoms): 43 to 70 s each on 16 vCPUs (AMD EPYC).", "RPBE single point on a slab in our DFT code, with a search for lower electronic states, 2 runs (70 to 77 atoms): 33 to 92 s each on 16 vCPUs (AMD EPYC, Intel Xeon).", "rev-vdW-DF2 force constants of an adsorbate by finite differences in our DFT code, 2 runs (77 atoms): 402 to 420 s each on 16 vCPUs (AMD EPYC)."]}